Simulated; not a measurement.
{"formula": "AgRhO2", "space_group": "R-3m", "property": "vacancy", "of": {"defect": "Rh vacancy", "charge": 0}, "method": {"name": "r²SCAN supercell, relaxed in a fixed cell", "program": "dft", "known_error": "In 25 pure metals the vacancy's energy was 0.3 eV from the measured one on average and up to 1.1 eV off, and five vacancies other than O's in compounds with a gap were 0.2 to 1.1 eV too low; no alloy or metallic compound was checked, and of magnetic compounds only two oxides, whose O vacancies were 0.3 and 0.9 eV too high."}, "notes": ["It is in a supercell of 100 atoms that repeats every 10.8 Å.", "In the compound the chemical potential of Rh is at most its element's, and wherever it is lower, the vacancy costs less by as much.", "Only the neutral defect was calculated, though in a crystal with a gap a charged one may cost less.", "The remaining notes are on the crystal's structure and ground state.", "r²SCAN puts Cu's and Ag's filled d levels too high, so such a compound's gap is typically 0.8 to 1.5 eV too narrow, and can close."], "caution": "Some of these results are doubtful; see the notes after them.", "values": {"formation_energy_with_its_atom_put_in_its_element_eV": 2.4, "the_same_with_no_atom_moved_eV": 3.83, "element_as": "fcc Rh (space group Fm-3m)", "change_of_net_moment_muB": 3.0}, "structure": {"cell": {"a": 3.075, "c": 18.684}, "sites": [["Ag", "3a", 0, 0, 0], ["Rh", "3b", 0, 0, 0.5], ["O", "6c", 0, 0, 0.1126]], "relaxed_in": "r²SCAN", "starting_structure": "a calculated one from the Materials Project"}, "ground_state": {"method": "r²SCAN", "program": "dft", "energy_above_hull_meV_per_atom": 0, "magnetic_order": "none"}, "notes_on_the_results": {"notes": ["Relaxing moves the nearest atoms: 6 O by 0.19 Å outwards.", "The crystal's gap in r²SCAN is 0.86 eV, and the vacancy leaves 3.0 empty states in it, about 0.5 eV above the valence band.", "Many real oxides, nitrides and halides trap a hole on one or two anions beside a cation's vacancy, and a functional without exact exchange tends to spread it. So such a vacancy's empty levels may lie much deeper in the gap, and nothing here shows that it is a shallow acceptor.", "A learned potential (PET-OMat) gave DFT its first guess, and found no other low minimum by pushing the atoms around this vacancy. Three further starting structures for DFT had a new bond between two of the vacancy's anions, or one anion moved into the empty site. Those gave no clearly lower form."]}, "run_times": {"this_property": ["The learned potential PET-OMat, relaxations of a supercell with a vacancy (99 atoms, 1 defect position): 61 s on 16 vCPUs (AMD EPYC).", "r²SCAN relaxation in a fixed cell, 9 runs (3×3×3 k-mesh): from 37 s (99 atoms, 4 steps) to 7.0 min (99 atoms, spin-polarised, 4 steps) on 16 vCPUs, summing to 32 min.", "r²SCAN single point, 18 runs (99 atoms, spin-polarised): from 50 s to 9.9 min (both of those: 3×3×3 k-mesh) on 16 vCPUs (AMD EPYC), summing to 97 min.", "r²SCAN single point (4 atoms, 675 k-points): 6 s on 4 vCPUs (AMD EPYC).", "Together these used 35 vCPU-hours.", "Its runs, timed or not, include those on the perfect crystal, but not any shared ones behind its element's energy."]}}